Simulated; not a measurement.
{"formula": "MoS2", "space_group": "P6_3/mmc", "property": "a dopant's or impurity's charge states, levels and formation energy", "of": {"defect": "interstitial Cr"}, "series": ["Guests between the atoms in MoS2 (P6_3/mmc)", "Cr between the atoms in different crystals"], "results": {"r²SCAN+rVV10": {"method": {"name": "r²SCAN+rVV10 supercell at one k-point, searched from several starting structures in PBEsol, corrected for its size, and set against HSE06's band edges, with the energies of the states that are stable or nearly so from a larger supercell of 114 atoms at four k-points", "program": "VASP 6.6.1 for the supercells and the alignment of the band edges, and our DFT code for the host's permittivities, gap in HSE06 and competing phases, with our own scripts for the search, the relaxations and the size correction", "known_error": "As it's run here, against 10 measured levels of interstitials (all in Si or Ge), this method was 0.08 eV off on average, or 7% of the gap (18% at worst), where guessing mid-gap is 27% off. Any that it didn't find in the gap (2) count as at its edge. That passed our mark. The tests of the method as it's run here weren't blind: the calculation, and our rules for which values count, were refined after results on those cases had been seen, though nothing was fitted to them. Formation energies were checked only for 8 interstitial 3d metals in Si, and were 0.43 eV (16%) from measured ones on average, and mostly too low.", "formation_energies": "They are VASP's, all raised by 0.02 eV, which is our DFT code's difference from it on single points at a charge of +1, each with its own elements. That is because VASP's PAW files here are lighter."}, "values": {"host_band_gap_in_HSE06_eV": 1.48, "stable_charges": [2, 1, 0], "further_charges_may_be_stable": true, "transition_levels": [{"charges": "+2/+1", "above_valence_band_eV": 0.14, "below_conduction_band_eV": 1.34}, {"charges": "+1/0", "above_valence_band_eV": null, "below_conduction_band_eV": null}], "formation_energy_with_fermi_level_at_valence_band_top_eV": {"+3": 1.25, "+2": 0.61, "+1": 0.75, "0": null}, "formation_energy_with_fermi_level_in_mid_gap_eV": 1.49, "growth_for_these_energies": {"favours_the_defect": "most", "chemical_potentials_from_elements_at_0_K_eV": {"Cr": -0.43}, "in_equilibrium_with": ["elemental Mo", "solid Cr₂S₃ from the Materials Project"]}, "unpaired_electrons": {"+2": 4, "+1": 5}}, "bader_charges": {"method": "Bader's partition of r²SCAN+rVV10's density in our DFT code, on VASP's structures and spins, in units of e. They are usually much smaller than formal charges.", "by_the_cell's_charge": {"+2": {"guest": 1.31, "nearest_neighbours": [{"element": "S", "count": 6, "mean_charge": -0.78, "in_the_perfect_crystal": -0.66}]}, "+1": {"guest": 1.15, "nearest_neighbours": [{"element": "S", "count": 6, "mean_charge": -0.79, "in_the_perfect_crystal": -0.66}]}}}, "second_code": {"method": "Our DFT code repeated the stable states in r²SCAN+rVV10 as single points on VASP's structures and spins, with its own PAW files and its own energies of the elements. It then searched each for a lower electronic state, with the spin free and the atoms held. The structures, the band edges, any change in a larger supercell and any hydrogen-like estimate are taken from the first calculation, so those aren't checked.", "levels_above_valence_band": {"(+2/+1)": {"VASP_eV": 0.14, "dft_eV": 0.19, "difference_as_percent_of_the_gap": 3.1}}, "formation_energy_from_the_elements_in_mid_gap": {"VASP_eV": 1.04, "dft_eV": 1.06, "difference_as_percent": 2.1}, "search_by_charge": {"+2": "It found no state more than 0.05 eV lower.", "+1": "It found no state more than 0.05 eV lower."}}}, "HSE06": {"method": {"name": "HSE06 supercell at one k-point, with the atoms relaxed from where r²SCAN+rVV10 left them after a search in PBEsol, and corrected for its size, with r²SCAN+rVV10's changes of energy in a larger supercell of 114 atoms at four k-points", "program": "Our DFT code, after the semilocal runs in VASP 6.6.1, with our own scripts for the search, the relaxations and the size correction", "known_error": "As it's run here, against 9 measured levels of interstitials (all in Si or Ge), this method was 0.13 eV off on average, or 12% of the gap (28% at worst), where guessing mid-gap is 26% off. Any that it didn't find in the gap (2) count as at its edge. That missed our pass mark, since it lacked over a fifth of the levels. It gave no value for 1 more. The tests of the method as it's run here weren't blind: the calculation, and our rules for which values count, were refined after results on those cases had been seen, though nothing was fitted to them."}, "values": {"host_band_gap_eV": 1.35, "stable_charges": [2, 1, 0], "further_charges_may_be_stable": true, "transition_levels": [{"charges": "+2/+1", "above_valence_band_eV": 0.24, "below_conduction_band_eV": 1.11}, {"charges": "+1/0", "above_valence_band_eV": null, "below_conduction_band_eV": null}], "capture_of_a_carrier": {"check_of_the_relaxation_energy": {"method": "r²SCAN+rVV10 in VASP, on its own structures, corrected for each cell's size", "in_the_first_supercell_at_one_k_point_eV": 0.08, "in_114_atoms_with_four_k_points_eV": 0.04}, "charge_before": 2, "captures": "electron", "zero_phonon_line_eV": 1.11, "relaxation_energy_eV": 0.07, "mean_phonon_energy_meV": null, "huang_rhys_factor": null, "classical_barrier_to_nonradiative_capture_eV": null, "emission_peak_if_radiative_eV": 1.04, "emission_width_at_300_K_eV": 0.14}}}, "DD-RSH-CAM": {"method": {"name": "DD-RSH-CAM supercell at one k-point, with the atoms relaxed from where r²SCAN+rVV10 left them after a search in PBEsol, and corrected for its size, with r²SCAN+rVV10's changes of energy in a larger supercell of 114 atoms at four k-points", "program": "Our DFT code, after the semilocal runs in VASP 6.6.1, with our own scripts for the search, the relaxations and the size correction", "known_error": "As it's run here, against 9 measured levels of interstitials (all in Si or Ge), this method was 0.23 eV off on average, or 20% of the gap (54% at worst), and mostly too high, where guessing mid-gap is 26% off. Any that it didn't find in the gap (2) count as at its edge. That missed our pass mark, since it lacked over a fifth of the levels. It gave no value for 1 more. The tests of the method as it's run here weren't blind: the calculation, and our rules for which values count, were refined after results on those cases had been seen, though nothing was fitted to them."}, "values": {"host_band_gap_eV": 1.38, "stable_charges": [2, 1, 0], "further_charges_may_be_stable": true, "transition_levels": [{"charges": "+2/+1", "above_valence_band_eV": 0.42, "below_conduction_band_eV": 0.95}, {"charges": "+1/0", "above_valence_band_eV": null, "below_conduction_band_eV": null}], "capture_of_a_carrier": {"check_of_the_relaxation_energy": {"method": "r²SCAN+rVV10 in VASP, on its own structures, corrected for each cell's size", "in_the_first_supercell_at_one_k_point_eV": 0.08, "in_114_atoms_with_four_k_points_eV": 0.04}, "charge_before": 2, "captures": "electron", "zero_phonon_line_eV": 0.95, "relaxation_energy_eV": 0.05, "mean_phonon_energy_meV": null, "huang_rhys_factor": null, "classical_barrier_to_nonradiative_capture_eV": null, "emission_peak_if_radiative_eV": 0.91, "emission_width_at_300_K_eV": 0.12}}}}, "agreement": "The functionals r²SCAN+rVV10, HSE06 and DD-RSH-CAM agree that this defect can turn positive (a donor level), and that it is stable at a charge of +2, +1 and 0. A level counts here however deep it is, and needn't dope the crystal. Further charges may be stable in each. The one level that can be compared is (+2/+1): r²SCAN+rVV10, HSE06 and DD-RSH-CAM put it 9%, 18% and 30% of the way up their gaps, and differ by 21% of the gap. Levels that aren't settled in r²SCAN+rVV10, HSE06 and DD-RSH-CAM are left out of this comparison, and may differ more. These results aren't independent: the hybrids start from r²SCAN+rVV10's structures and spins, or from each other's, and try no other charge, and r²SCAN+rVV10 takes HSE06's band edges.", "formation_energy_from_the_elements_in_mid_gap": {"about": "The guest comes from its element at 0 K, and any atom that it replaces returns to its own, so no compound limits their chemical potentials. The Fermi level is in the middle of HSE06's gap, and each method has its own lowest charge there. The elements have r²SCAN's structures and magnetic orders in each method, but for weak moments and moves worth under 0.05 eV, and any change that r²SCAN found in a larger supercell is added in each. Unless it's noted otherwise, the r²SCAN and rev-vdW-DF2 values are VASP's, shifted by our DFT code's difference from it on single points in r²SCAN. The HSE06 value comes from the same code and supercells as its levels, with no dispersion forces. The rev-vdW-DF2 value comes from single points in VASP on r²SCAN's structures and spins, at each charge within 0.5 eV of the lowest in r²SCAN. HSE06's and rev-vdW-DF2's formation energies haven't been checked against measurements.", "r²SCAN+rVV10": {"program": "VASP, shifted towards our DFT code", "charge": 1, "energy_eV": 1.06}, "HSE06": {"no_value": "It isn't settled in this method."}, "rev-vdW-DF2": {"program": "VASP, shifted towards our DFT code", "charge": 1, "energy_eV": 1.71}, "agreement": {"on_the_sign": "they agree", "spread_eV": 0.65, "spread_as_percent_of_the_mean_size": 47}}, "explaining_quantities": {"about": "These are for the first supercell, and the charges that came out stable, except those whose energy is only an estimate. Each functional relaxes from the last one's structure, and stops once it's predicted to gain under 8 meV more (16 in r²SCAN, after its first step), so distances may be a few hundredths of an Å off its own minimum, or still the last one's. One k-point can split bonds that should be equal, by as much as 6% for a soft centre in a narrow gap, and so a splitting of that size doesn't show a real distortion. A guest's move off its site may be false too. Orbitals are Kohn–Sham ones at the supercell's one k-point, which misses the band edges, and count from that functional's own valence-band top with no correction for the cell's charge, so they aren't transition levels. The nearest atoms needn't all be bonded.", "host_band_edges_on_r²SCAN+rVV10's_structure_with_the_mean_potentials_aligned": {"r²SCAN+rVV10": {"valence_band_top_eV": 0.0, "conduction_band_bottom_eV": 1.02}, "HSE06": {"valence_band_top_eV": -0.29, "conduction_band_bottom_eV": 1.19}}, "host_static_permittivity_in_r²SCAN_principal_values": [5.8, 14.8, 14.8], "r²SCAN+rVV10": {"moments_and_shares": "within VASP's atomic spheres", "by_charge": {"+2": {"no_atom_moved_in_this_functional": true, "nearest_atoms_Å": {"S": [2.4, 2.4, 2.41, 2.41, 2.45, 2.46]}, "largest_move_of_a_host_atom_Å": 0.05, "the_cell's_moment_μB": 4, "moment_on_the_guest_μB": 3.25, "highest_filled_orbital": {"eV": -0.26, "percent_on_the_guest": 58}, "lowest_empty_orbital": {"eV": 0.21, "percent_on_the_guest": 52}}, "+1": {"no_atom_moved_in_this_functional": true, "nearest_atoms_Å": {"S": [2.45, 2.45, 2.45, 2.45, 2.45, 2.45]}, "largest_move_of_a_host_atom_Å": 0.05, "the_cell's_moment_μB": 5, "moment_on_the_guest_μB": 3.56, "highest_filled_orbital": {"eV": 0.34, "percent_on_the_guest": 54}, "lowest_empty_orbital": {"eV": 1.12, "percent_on_the_guest": 3}}}}, "HSE06": {"moments_and_shares": "Hirshfeld's and Voronoi's, in our DFT code", "by_charge": {"+2": {"nearest_atoms_Å": {"S": [2.42, 2.43, 2.44, 2.44, 2.48, 2.49]}, "largest_move_of_a_host_atom_Å": 0.07, "the_cell's_moment_μB": 4, "moment_on_the_guest_μB": 3.52, "highest_filled_orbital": {"eV": -0.38, "percent_on_the_guest": 0}, "lowest_empty_orbital": {"eV": 1.0, "percent_on_the_guest": 44}}, "+1": {"nearest_atoms_Å": {"S": [2.47, 2.47, 2.47, 2.47, 2.47, 2.47]}, "largest_move_of_a_host_atom_Å": 0.06, "the_cell's_moment_μB": 5, "moment_on_the_guest_μB": 3.95, "highest_filled_orbital": {"eV": 0.26, "percent_on_the_guest": 50}, "lowest_empty_orbital": {"eV": 1.6, "percent_on_the_guest": 5}}}}, "DD-RSH-CAM": {"moments_and_shares": "Hirshfeld's and Voronoi's, in our DFT code", "by_charge": {"+2": {"nearest_atoms_Å": {"S": [2.45, 2.45, 2.46, 2.46, 2.51, 2.51]}, "largest_move_of_a_host_atom_Å": 0.1, "the_cell's_moment_μB": 4, "moment_on_the_guest_μB": 3.61, "highest_filled_orbital": {"eV": -0.34, "percent_on_the_guest": 0}, "lowest_empty_orbital": {"eV": 1.33, "percent_on_the_guest": 36}}, "+1": {"nearest_atoms_Å": {"S": [2.48, 2.48, 2.48, 2.48, 2.48, 2.48]}, "largest_move_of_a_host_atom_Å": 0.07, "the_cell's_moment_μB": 5, "moment_on_the_guest_μB": 4.04, "highest_filled_orbital": {"eV": 0.12, "percent_on_the_guest": 49}, "lowest_empty_orbital": {"eV": 1.61, "percent_on_the_guest": 5}}}}}, "structure": {"host": {"relaxed_in": "r²SCAN+rVV10", "relaxed_by": "our DFT code", "cell": {"a": 3.173, "c": 12.436}, "sites": [["Mo", "2c", "1/3", "2/3", 0.25], ["S", "4f", "1/3", "2/3", 0.6249]], "starting_structure": "a measured one from the Crystallography Open Database"}, "defect_in_r²SCAN+rVV10": {"supercell_vectors_Å": [[9.52, 0.0, 0.0], [4.76, 8.244, 0.0], [0.0, 0.0, 12.436]], "the_16_nearest_atoms_from_the_guest_by_charge_Å": {"+2": [["S", 0.01, -1.81, 1.58], ["S", 0.0, 1.81, -1.58], ["S", -1.57, 0.93, 1.58], ["S", 1.58, -0.92, -1.58], ["S", -1.61, -0.94, -1.6], ["S", 1.61, 0.94, 1.59], ["Mo", -1.6, -0.92, 3.14], ["Mo", -1.59, 0.92, -3.14], ["Mo", 1.6, -0.91, 3.14], ["Mo", 1.6, 0.92, -3.14], ["Mo", 0.0, -1.84, -3.14], ["Mo", 0.0, 1.84, 3.14], ["S", -3.17, 1.83, -1.58], ["S", -3.18, -1.83, 1.58], ["S", 3.18, -1.83, 1.58], ["S", 0.0, -3.67, -1.58]], "+1": [["S", 0.01, -1.85, 1.6], ["S", -1.6, 0.93, 1.6], ["S", 0.0, 1.85, -1.6], ["S", -1.6, -0.93, -1.6], ["S", 1.6, -0.93, -1.6], ["S", 1.6, 0.93, 1.6], ["Mo", -1.59, -0.92, 3.15], ["Mo", -1.59, 0.92, -3.15], ["Mo", 1.59, -0.92, 3.15], ["Mo", 0.0, 1.84, 3.15], ["Mo", 1.6, 0.92, -3.15], ["Mo", 0.01, -1.84, -3.15], ["S", -3.17, -1.83, 1.59], ["S", 3.18, 1.83, -1.59], ["S", -3.18, 1.83, -1.6], ["S", 3.18, -1.83, 1.6]]}}}, "notes": {"on all the methods": ["Charges from +4 to −4 were calculated, in a supercell of 54 atoms whose images lie 9.5 Å apart. There, at one mean-value k-point, away from Γ, VASP relaxed 130 defect structures with PBEsol, and then, with r²SCAN+rVV10, the best at each charge that the defect held. A relaxation stops, often at its first step in the second functional, once it is predicted to gain under 4 meV more in the first or 8 meV in the second (16 after its first step), and that gain is counted. One that runs out of steps may have up to 50 meV left. The size correction (after Kumagai and Oba) uses a static permittivity of 5.8 to 14.8 by axis. That correction takes the crystal as uniform, and served for the search's comparisons of sites, structures and spins in PBEsol and r²SCAN+rVV10, and for relaxation energies. For the formation energies and levels it was then replaced, in each functional and supercell, by a like correction for a Gaussian charge in a stack of dielectric slabs, one for each layer, with 0.7 Å of vacuum between them and the same overall permittivities. That includes a dipole across the nearest gap between layers, whose size was matched to the far atoms' potentials. None of the tests against measurements used the slabs. Of the structures in PBEsol, 72 began from random places, at charges of +3, +2, +1, 0, −1 and −2, and 20 of these came to no usable end. Where PBEsol left other forms near the best there, the lowest few were relaxed in r²SCAN+rVV10 too. Last, eleven in PBEsol began from the best structure of a nearby charge. That stage found no clearly lower state that is counted.", "Only its likeliest places and some random ones were calculated, so a lower one may have been missed.", "A guest that takes a host atom's site, and leaves that atom between the others, can count as this defect too, but the search often misses such forms. The values aren't compared with those of the two as separate defects, which may cost less.", "Only the nearest neighbours are listed, so longer bonds may be left out.", "Every value leaves out spin–orbit coupling, which in r²SCAN+rVV10 hardly changes the host's gap.", "The host was relaxed with its symmetry kept. On a coarser k-mesh that both codes took, VASP's gap with the supercell's PAW files differs from our DFT code's in HSE06 by +0.013 eV (+0.9%), and in DD-RSH-CAM by +0.011 eV (+0.7%).", "DD-RSH-CAM's share of exact exchange comes from the electronic permittivity in r²SCAN, and wasn't made self-consistent. Fitted to the screening in the random-phase approximation on r²SCAN's bands, its inverse range is 1.39 Å⁻¹.", "The search can still miss a lower structure. In 91 settled defects of a random sample, twelve further random starting structures at each charge that they held lowered the least energy at some Fermi level by over 0.1 eV in 11, in r²SCAN's first supercell. The median of those falls was 0.4 eV (17% of the gap), and the largest 1.9 eV. Counting unstable charges too, 27 of 424 states fell by over 0.1 eV. This record's values include no such further random structures.", "To scale any error here, 0.1 eV is 6.8% of this crystal's gap in HSE06. The tests and other runs of ours that the methods' notes cite mostly used earlier builds of the programs."], "on r²SCAN+rVV10": ["Aligned by the mean electrostatic potential, HSE06's valence-band top lies 0.29 eV below r²SCAN+rVV10's, and its conduction-band bottom 0.17 eV above r²SCAN+rVV10's, whose gap is 1.02 eV with the supercell's settings. Unless it is said below, a deep level stays put while those edges move, so its depth changes by that edge's shift.", "With r²SCAN+rVV10, VASP also relaxed the states that are stable or nearly so in a larger supercell, of 114 atoms whose images lie 13.8 Å apart, and corrected them likewise. That changed their energies by +0.04 eV at +2, +0.01 eV at +1, −0.01 eV at 0 and −0.06 eV at −1. In that cell they and the perfect crystal were last relaxed with four k-points in place of one, which by itself changed their energies by up to 0.02 eV. The results include those changes, while the structures are the first cell's. Any other charge takes the change of the nearest one that was repeated. Counting from the valence-band top, the first cell alone gave (+2/+1) at 0.17 eV; (+1/0) not settled.", "The level (+1/0) isn't given: a further electron may well be held like the one before it, but this method can't show how deeply. It isn't known whether the defect can turn negative.", "At a charge of +2, with four unpaired electrons and 89% of the atoms' spin on one Cr, it has 6 S at 2.40 to 2.46 Å. At a charge of +1, with five unpaired electrons and 80% of the atoms' spin on one Cr, it has 6 S at 2.45 Å.", "From its element at 0 K, whatever else that would form, it costs 0.43 eV less.", "Each layer's mean position in its plane was held, since in a supercell one defect can make whole layers slide, as it couldn't in a large crystal. Where Cr has a partly filled d or f shell, its levels are less sure, since r²SCAN misplaces such a shell. At a charge of +3 a state with five unpaired electrons lay lowest in PBEsol, but had some of its charge in a band. So the one that was kept, with three unpaired electrons, may be an excited state, and that charge more stable than it seems. That near the valence-band top, and at so high a charge, (+2/+1) may not lie in the gap at all, given the error of the correction for the cell's size.", "These further numbers aren't settled. By r²SCAN+rVV10's own states, at +4, +3, +2, +1, 0, −1, −2, −3 and −4, (+1/0) lies 0.06 eV inside the conduction band.", "These numbers aren't settled, and are only for information. With the Fermi level at the valence-band top, the formation energy came out at 2.14 eV or less at a charge of 0. A bound isn't a run's energy, but that of the next charge with a weakly bound carrier added.", "With the Fermi level at the valence-band top, the formation energy is 3.73 eV at a charge of −1, 5.71 eV at −2 and 10.26 eV at −4. By these runs those charges are never stable, and in a larger cell the defect may not keep them.", "At a charge of +3, where it isn't stable, the last carriers may be the band's own, which only so small a cell holds near the defect. The size correction reaches 1.9 eV in the first supercell, so the energy at a charge of +3 is less sure. The level (+2/+1) lies inside r²SCAN's own valence band, and would leave the gap if it moved with that edge to HSE06's.", "The chemical potentials rest on energies at 0 K in r²SCAN+rVV10, by our DFT code, of the elements, the host and any competing phases, each relaxed within its symmetry and searched for lower magnetic states in small cells. Those phases were picked from lists of known and predicted crystals by earlier calculations and learned potentials' estimates, so one may have been missed. Unmeasured cells that seem to be only the host with a little of the guest weren't counted."], "on HSE06": ["Our DFT code then relaxed the perfect cell and eight of the defect's structures in HSE06, on the same lattice but without dispersion forces. The perfect cell's atoms moved by up to 0.02 Å, which gained 0.14 eV, and the defect's structures were given the same moves beforehand. The valence-band top and the gap of 1.35 eV are HSE06's by our DFT code for the crystal's own cell, whose atoms were relaxed likewise, but on a k-mesh and with its symmetry kept. That narrowed the gap by 0.13 eV.", "At each structure's end our DFT code searched for a lower electronic state, with the net spin free. The atoms were held in that search, so it can miss a state that is lower only once they have moved. At a charge of −4 the state that counts is that search's, with opposed moments and no net spin, and lies 1.80 eV below the state with no net spin from which the search began, which is part of its gain on relaxing.", "With r²SCAN+rVV10, VASP also relaxed the states that are stable or nearly so in a larger supercell, of 114 atoms whose images lie 13.8 Å apart, and corrected them likewise. That changed their energies by +0.04 eV at +2, +0.01 eV at +1, −0.01 eV at 0 and −0.06 eV at −1. In that cell they and the perfect crystal were last relaxed with four k-points in place of one, which by itself changed their energies by up to 0.02 eV. HSE06 wasn't run in that cell, and its energies at those charges are given the same changes. Any other charge takes the change of the nearest one that was repeated.", "As the Fermi level rises through the gap, the defect's charge goes from +2 to +1, then 0. (+2/+1) lies 0.24 eV above the valence-band top and 1.11 eV below the conduction-band bottom. (+1/0) isn't settled: at a charge of 0, a further electron may well be held like the one before it, but this method can't show by how much. It isn't known whether the defect can turn negative.", "Counting from the valence-band top, the study from r²SCAN+rVV10's energies, in HSE06's gap of 1.48 eV on r²SCAN's structure, has (+2/+1) at 0.14 eV; (+1/0) not settled.", "At a charge of +2, with four unpaired electrons and 87% of the atoms' spin on one Cr, it has 6 S at 2.42 to 2.49 Å. At a charge of +1, with five unpaired electrons and 78% of the atoms' spin on one Cr, it has 6 S at 2.47 Å.", "In HSE06 some of the charge is in a band at a charge of +3, so that state is left out.", "The defect's own relaxation in HSE06 gained 0.02 eV at +2, 0.01 eV at +1, 0.08 eV at 0, 0.24 eV at −1, 0.19 eV at −2 and 1.85 eV at −4.", "At a charge of +2 the defect can capture an electron from the conduction-band bottom, which frees 1.11 eV. The atoms then move, by 1.4 amu^½ Å in mass-weighted distance, and give 0.07 eV to phonons, so the emission peaks at 1.04 eV. They relax too little within the cell for the phonons' energy to be told from noise, but by a classical estimate the band is 0.14 eV wide at half its height at 300 K. As it came, that energy is 29 meV, for a Huang–Rhys factor of 2.3, which is only for information. The two states' parabolas cross 4.0 eV up, which is the classical barrier to capture without light. Any error in HSE06's gap passes into these energies. This isn't the light of a transition within Cr's own d or f shells, which wasn't calculated. With so little relaxation the barrier can't be told from noise either. This hybrid's light, as it's calculated here, wasn't checked against measurement.", "Each layer's mean position in its plane was held, since in a supercell one defect can make whole layers slide, as it couldn't in a large crystal. Where Cr has a partly filled d or f shell, its levels are less sure, since its starting structures and spins come from semilocal functionals, and a hybrid too can misplace such a shell. That near the valence-band top, and at so high a charge, (+2/+1) may not lie in the gap at all, given the error of the correction for the cell's size.", "These further numbers aren't settled. By HSE06's own states, at +3, +2, +1, 0, −1, −2 and −4, (+1/0) lies 0.10 eV inside the conduction band."], "on DD-RSH-CAM": ["Our DFT code then relaxed the perfect cell and eight of the defect's structures in DD-RSH-CAM, on the same lattice but without dispersion forces. The perfect cell's atoms moved by up to 0.02 Å, which gained 0.14 eV, and the defect's structures were given the same moves beforehand. The valence-band top and the gap of 1.38 eV are DD-RSH-CAM's by our DFT code for the crystal's own cell, whose atoms were relaxed likewise, but on a k-mesh and with its symmetry kept. That narrowed the gap by 0.11 eV. DD-RSH-CAM's share of exact exchange falls from 100% at short range to 8% at long range, which is the inverse of the crystal's electronic permittivity, and is half way between at 0.3 Å. Where a band edge is made of d levels whose shell isn't full, DD-RSH-CAM's gap can be far too wide: by 1 to 3 eV in the monoxides from MnO to NiO (Liu et al., 2020, J. Phys.: Condens. Matter 32, 015502). In our tests it is 0.7 eV too wide in TiO₂, whose shell is empty, and in LiCoO₂, whose cobalt has no moment, it is 6.5 eV where HSE06 gives 4.2.", "At each structure's end our DFT code searched for a lower electronic state, with the net spin free. The atoms were held in that search, so it can miss a state that is lower only once they have moved. At a charge of −4 it found a state 1.75 eV lower, with a net moment of 0.0 μB, which isn't counted, since a carrier is in a band or a wide orbital there, which gains too much by exchange with itself in so small a cell.", "With r²SCAN+rVV10, VASP also relaxed the states that are stable or nearly so in a larger supercell, of 114 atoms whose images lie 13.8 Å apart, and corrected them likewise. That changed their energies by +0.04 eV at +2, +0.01 eV at +1, −0.01 eV at 0 and −0.06 eV at −1. In that cell they and the perfect crystal were last relaxed with four k-points in place of one, which by itself changed their energies by up to 0.02 eV. DD-RSH-CAM wasn't run in that cell, and its energies at those charges are given the same changes. Any other charge takes the change of the nearest one that was repeated.", "As the Fermi level rises through the gap, the defect's charge goes from +2 to +1, then 0. (+2/+1) lies 0.42 eV above the valence-band top and 0.95 eV below the conduction-band bottom. (+1/0) isn't settled: at a charge of 0, a further electron may well be held like the one before it, but this method can't show by how much. It isn't known whether the defect can turn negative.", "Counting from the valence-band top, the study from r²SCAN+rVV10's energies, in HSE06's gap of 1.5 eV, has (+2/+1) at 0.14 eV; (+1/0) not settled. That puts (+2/+1) 1.34 eV below HSE06's conduction-band bottom.", "At a charge of +2, with four unpaired electrons and 89% of the atoms' spin on one Cr, it has 6 S at 2.45 to 2.51 Å. At a charge of +1, with five unpaired electrons and 79% of the atoms' spin on one Cr, it has 6 S at 2.48 Å.", "In DD-RSH-CAM some of the charge is in a band at a charge of +3, so that state is left out.", "The defect's own relaxation in DD-RSH-CAM gained 0.05 eV at +2, 0.02 eV at +1, 0.12 eV at 0, 0.37 eV at −1, 0.23 eV at −2 and 0.03 eV at −4.", "At a charge of +2 the defect can capture an electron from the conduction-band bottom, which frees 0.95 eV. The atoms then move, by 0.9 amu^½ Å in mass-weighted distance, and give 0.05 eV to phonons, so the emission peaks at 0.91 eV. They relax too little within the cell for the phonons' energy to be told from noise, but by a classical estimate the band is 0.12 eV wide at half its height at 300 K. As it came, that energy is 31 meV, for a Huang–Rhys factor of 1.6, which is only for information. The two states' parabolas cross 4.2 eV up, which is the classical barrier to capture without light. Any error in DD-RSH-CAM's gap passes into these energies. This isn't the light of a transition within Cr's own d or f shells, which wasn't calculated. With so little relaxation the barrier can't be told from noise either. This hybrid's light, as it's calculated here, wasn't checked against measurement.", "Each layer's mean position in its plane was held, since in a supercell one defect can make whole layers slide, as it couldn't in a large crystal. Where Cr has a partly filled d or f shell, its levels are less sure, since its starting structures and spins come from semilocal functionals, and a hybrid too can misplace such a shell.", "These further numbers aren't settled. By DD-RSH-CAM's own states, at +3, +2, +1, 0, −1, −2 and −4, (+1/0) lies 0.19 eV inside the conduction band."]}, "run_times": ["HSE06 single point, with a search for lower states, in our DFT code (54 atoms): 13 s on one H200.", "HSE06 relaxation, with a search for lower states, in our DFT code (54 atoms): 10 s on one H200.", "HSE06 band edges of the host in our DFT code, 2 runs (6 atoms): 7 to 14 s each on 16 vCPUs (AMD EPYC, Intel Xeon).", "HSE06 relaxation of the host's own cell in our DFT code (6 atoms): 13 s on 8 vCPUs (AMD EPYC).", "HSE06 relaxation, with a search for lower states, in our DFT code, 8 runs (55 atoms): 424 to 3,974 s each on 8 vCPUs (AMD EPYC, Intel Xeon).", "DD-RSH-CAM single point, with a search for lower states, in our DFT code (54 atoms): 22 s on one H200.", "DD-RSH-CAM relaxation, with a search for lower states, in our DFT code (54 atoms): 13 s on one H200.", "DD-RSH-CAM band edges of the host in our DFT code, 2 runs (6 atoms): 8 to 22 s each on 16 vCPUs (AMD EPYC, Intel Xeon).", "DD-RSH-CAM relaxation of the host's own cell in our DFT code (6 atoms): 11 s on 8 vCPUs (AMD EPYC).", "DD-RSH-CAM relaxation, with a search for lower states, in our DFT code, 8 runs (55 atoms): 722 to 2,513 s each on 8 vCPUs (AMD EPYC, Intel Xeon).", "HSE06 single point, with a search for lower states, in our DFT code (55 atoms): 683 s on 8 vCPUs (Intel Xeon).", "DD-RSH-CAM single point, with a search for lower states, in our DFT code (55 atoms): 386 s on 8 vCPUs (AMD EPYC).", "HSE06 single point of a reference in our DFT code (2 atoms): 29 s on 8 vCPUs (AMD EPYC).", "r²SCAN+rVV10 single point, with a search for lower states, in our DFT code, 3 runs (54 to 55 atoms): 67 to 118 s each on 8 vCPUs (AMD EPYC, Intel Xeon).", "r²SCAN+rVV10 single point of a reference in our DFT code (2 atoms): 6 s on 8 vCPUs (AMD EPYC)."]}